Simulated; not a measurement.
{"formula": "GaHfF5", "space_group": "C2/c", "property": "infrared spectrum", "method": {"name": "r²SCAN, from the harmonic vibrations at Γ and the Born charges", "program": "dft", "known_error": "In our tests of r²SCAN on 200 measured infrared and Raman lines of 41 crystals, half of the frequencies were within 1.6% and nine in ten within 7%, soft ones worst, but no intensity was compared with a measurement."}, "notes": ["By symmetry, the optical modes are 8Ag + 10Bg, seen in Raman spectra alone; and 10Au + 11Bu, seen in infrared spectra alone.", "Only a few kinds of bond are examined in naming a mode's motion, so it may also stretch others.", "The lines are at their harmonic, transverse frequencies, and a negative one is imaginary. Stability away from Γ wasn't calculated. Intensities are areas, averaged over directions and for a mole of the formula as it's written. A relative one has the largest as 100, and is null where symmetry forbids the line. Brackets give the direction of the field that is absorbed. Only the main shares of the kinetic energy are given.", "The values leave out spin–orbit coupling.", "The remaining notes are on the crystal's structure and ground state.", "The gap of a halide in r²SCAN is typically 25 to 35% too narrow, by our tests."], "caution": "Some of these results are doubtful; see the notes after them.", "values": {"infrared_active_lines": 21, "strongest_line_cm-1": null, "as_calculated_for_the_unstable_structure": {"strongest_line_cm-1": 477, "its_intensity_km_per_mol": 685, "total_intensity_km_per_mol": 2574, "highest_polar_longitudinal_frequency_cm-1": 594, "lines": [{"frequency_cm-1": -46, "symmetry": "Bg", "relative_intensity": null, "raman_active": true, "kinetic_energy": "F 94%"}, {"frequency_cm-1": -27, "symmetry": "Bu (⊥ b)", "relative_intensity": 15, "raman_active": false, "kinetic_energy": "Ga 47%, F 43%"}, {"frequency_cm-1": 51, "symmetry": "Bu (⊥ b)", "relative_intensity": 9, "raman_active": false, "kinetic_energy": "Hf 44%, F 40%, Ga 16%"}, {"frequency_cm-1": 55, "symmetry": "Au (∥ b)", "relative_intensity": 0, "raman_active": false, "kinetic_energy": "Hf 53%, F 47%"}, {"frequency_cm-1": 58, "symmetry": "Bg", "relative_intensity": null, "raman_active": true, "kinetic_energy": "Ga 73%, F 27%"}, {"frequency_cm-1": 68, "symmetry": "Bu (⊥ b)", "relative_intensity": 0, "raman_active": false, "kinetic_energy": "F 42%, Ga 38%, Hf 20%"}, {"frequency_cm-1": 74, "symmetry": "Bu (⊥ b)", "relative_intensity": 5, "raman_active": false, "kinetic_energy": "Ga 47%, F 45%"}, {"frequency_cm-1": 76, "symmetry": "Bg", "relative_intensity": null, "raman_active": true, "kinetic_energy": "Ga 69%, F 31%"}, {"frequency_cm-1": 78, "symmetry": "Ag", "relative_intensity": null, "raman_active": true, "kinetic_energy": "Ga 51%, F 49%"}, {"frequency_cm-1": 83, "symmetry": "Au (∥ b)", "relative_intensity": 10, "raman_active": false, "kinetic_energy": "F 65%, Ga 21%"}, {"frequency_cm-1": 94, "symmetry": "Bu (⊥ b)", "relative_intensity": 37, "raman_active": false, "kinetic_energy": "F 75%, Hf 22%"}, {"frequency_cm-1": 101, "symmetry": "Bg", "relative_intensity": null, "raman_active": true, "kinetic_energy": "F 68%, Ga 32%"}, {"frequency_cm-1": 116, "symmetry": "Au (∥ b)", "relative_intensity": 1, "raman_active": false, "kinetic_energy": "F 58%, Hf 27%, Ga 16%"}, {"frequency_cm-1": 129, "symmetry": "Ag", "relative_intensity": null, "raman_active": true, "kinetic_energy": "F 98%"}, {"frequency_cm-1": 142, "symmetry": "Bu (⊥ b)", "relative_intensity": 0, "raman_active": false, "kinetic_energy": "F 71%, Hf 25%"}, {"frequency_cm-1": 144, "symmetry": "Ag", "relative_intensity": null, "raman_active": true, "kinetic_energy": "F 56%, Ga 44%"}, {"frequency_cm-1": 148, "symmetry": "Au (∥ b)", "relative_intensity": 6, "raman_active": false, "kinetic_energy": "F 55%, Ga 32%"}, {"frequency_cm-1": 150, "symmetry": "Bg", "relative_intensity": null, "raman_active": true, "kinetic_energy": "F 81%, Ga 19%"}, {"frequency_cm-1": 152, "symmetry": "Au (∥ b)", "relative_intensity": 4, "raman_active": false, "kinetic_energy": "F 73%, Hf 24%"}, {"frequency_cm-1": 160, "symmetry": "Bu (⊥ b)", "relative_intensity": 7, "raman_active": false, "kinetic_energy": "F 90%"}, {"frequency_cm-1": 168, "symmetry": "Ag", "relative_intensity": null, "raman_active": true, "kinetic_energy": "F 97%"}, {"frequency_cm-1": 189, "symmetry": "Au (∥ b)", "relative_intensity": 5, "raman_active": false, "kinetic_energy": "F 68%, Hf 25%"}, {"frequency_cm-1": 210, "symmetry": "Bu (⊥ b)", "relative_intensity": 7, "raman_active": false, "kinetic_energy": "F 81%, Hf 18%"}, {"frequency_cm-1": 232, "symmetry": "Au (∥ b)", "relative_intensity": 0, "raman_active": false, "kinetic_energy": "F 83%, Hf 17%"}, {"frequency_cm-1": 233, "symmetry": "Bg", "relative_intensity": null, "raman_active": true, "kinetic_energy": "F 100%"}, {"frequency_cm-1": 250, "symmetry": "Ag", "relative_intensity": null, "raman_active": true, "kinetic_energy": "F 100%"}, {"frequency_cm-1": 253, "symmetry": "Bg", "relative_intensity": null, "raman_active": true, "kinetic_energy": "F 99%"}, {"frequency_cm-1": 285, "symmetry": "Ag", "relative_intensity": null, "raman_active": true, "kinetic_energy": "F 100%"}, {"frequency_cm-1": 303, "symmetry": "Au (∥ b)", "relative_intensity": 13, "raman_active": false, "kinetic_energy": "F 59%, Hf 40%"}, {"frequency_cm-1": 432, "symmetry": "Bu (⊥ b)", "relative_intensity": 11, "raman_active": false, "kinetic_energy": "F 83%, Hf 17%", "motion": "stretches Hf–F"}, {"frequency_cm-1": 442, "symmetry": "Bu (⊥ b)", "relative_intensity": 57, "raman_active": false, "kinetic_energy": "F 94%", "motion": "stretches Hf–F"}, {"frequency_cm-1": 456, "symmetry": "Au (∥ b)", "relative_intensity": 87, "raman_active": false, "kinetic_energy": "F 82%, Hf 18%", "motion": "stretches Hf–F"}, {"frequency_cm-1": 472, "symmetry": "Bg", "relative_intensity": null, "raman_active": true, "kinetic_energy": "F 100%", "motion": "stretches Hf–F"}, {"frequency_cm-1": 477, "symmetry": "Bu (⊥ b)", "relative_intensity": 100, "raman_active": false, "kinetic_energy": "F 81%, Hf 18%", "motion": "stretches Hf–F"}, {"frequency_cm-1": 485, "symmetry": "Ag", "relative_intensity": null, "raman_active": true, "kinetic_energy": "F 100%", "motion": "stretches Hf–F"}, {"frequency_cm-1": 501, "symmetry": "Au (∥ b)", "relative_intensity": 1, "raman_active": false, "kinetic_energy": "F 83%, Hf 17%", "motion": "stretches Hf–F"}, {"frequency_cm-1": 510, "symmetry": "Bg", "relative_intensity": null, "raman_active": true, "kinetic_energy": "F 100%", "motion": "stretches Hf–F"}, {"frequency_cm-1": 596, "symmetry": "Ag", "relative_intensity": null, "raman_active": true, "kinetic_energy": "F 100%", "motion": "stretches Hf–F"}, {"frequency_cm-1": 627, "symmetry": "Bg", "relative_intensity": null, "raman_active": true, "kinetic_energy": "F 100%", "motion": "stretches Hf–F"}]}}, "structure": {"cell": {"a": 8.236, "b": 7.667, "c": 7.874, "beta": 101.73}, "sites": [["Ga", "4e", 0, 0.4652, 0.25], ["Hf", "4a", 0, 0, 0], ["F", "4e", 0, 0.9165, 0.25], ["F", "8f", 0.0661, 0.2351, 0.0988], ["F", "8f", 0.235, 0.0642, 0.5301]], "relaxed_in": "r²SCAN", "starting_structure": "a calculated one from the Alexandria database"}, "ground_state": {"method": "r²SCAN", "program": "dft", "energy_above_hull_meV_per_atom": 158, "magnetic_order": "none"}, "notes_on_the_results": {"notes": ["The second strongest line, at 456 cm⁻¹, is 87% as strong as the strongest, so a small error could make them change places. No line or strength counts as a value, since the structure is unstable.", "The Born charges, as means over directions and each element's atoms, are 1.78 for Ga, 4.93 for Hf and −1.34 for F. A line's dipole needn't follow from the mean Born charges, since their principal values run from 1.32 to 2.09 for Ga and from −2.74 to −0.58 for F.", "An imaginary frequency means that in r²SCAN the crystal would distort along that vibration. Moving the atoms along the vibration at 46i cm⁻¹ would lower the space group to P-1.", "The remaining notes are on the crystal's structure and ground state.", "The crystal's relaxation moved far from the starting structure."]}, "run_times": {"this_property": ["r²SCAN DFPT Γ-point phonons, permittivity and Born charges with their ground state (14 atoms, 45 k-points, further k-points of its own for the field's response): 47 s on 16 vCPUs (Intel Xeon)."]}}